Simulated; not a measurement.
{"formula": "AgMn(PO4)2", "space_group": "C2/m", "property": "band gap and magnetic moments under pressure", "method": {"name": "r²SCAN+U (U = 1.7 eV on Mn), from cells of slightly less and more volume with the shape and atoms relaxed, at 0 K", "program": "dft", "known_error": "In our tests of r²SCAN on nine mostly stiff crystals without moments, the gap's dE/d ln V was on average 1.0 eV from the measured one and its dE/dP 7 meV per GPa, though a soft crystal's error per GPa can be many times that, and those tests say nothing of a magnet's slopes."}, "notes": ["The remaining notes are on the crystal's structure and ground state.", "r²SCAN+U can choose the wrong magnetic order, or give one to a crystal that really has none."], "caution": "Some of these results are doubtful; see the notes after them.", "structure": {"cell": {"a": 7.857, "b": 5.169, "c": 6.829, "beta": 93.26}, "sites": [["Ag", "2a", 0, 0, 0], ["Mn", "2c", 0, 0, 0.5], ["P", "4i", 0.3451, 0, 0.2826], ["O", "4i", 0.2299, 0, 0.4546], ["O", "4i", 0.2585, 0, 0.0793], ["O", "8j", 0.0374, 0.2556, 0.7007]], "relaxed_in": "r²SCAN+U (U = 1.7 eV on Mn)", "starting_structure": "a calculated one, made by putting other elements into a structure from the Materials Project or the Crystallography Open Database and relaxing it with the learned potential PET-OMat"}, "values": {"gap_slope_with_pressure_meV_per_GPa": 14.0, "gap_slope_with_log_volume_eV": -1.01, "least_direct_gap_slope_with_log_volume_eV": null, "log_moment_slope_with_log_volume": 0.06, "hydrostatic_bulk_modulus_GPa": 71.7}, "ground_state": {"method": "r²SCAN+U", "program": "dft", "energy_above_hull_meV_per_atom": 16, "band_gap_eV": 0.44, "magnetic_order": "antiferromagnetic"}, "notes_on_the_results": {"notes": ["With 2% less and more volume (steps of 0.02 in ln V), and the shape and atoms relaxed, in the same magnetic order, the pressure changes by +1.53 and −1.34 GPa, which is a bulk modulus of 71.7 GPa. Each 1% of volume changes a by 0.42%, b by 0.08% and c by 0.53%, and the angles too.", "The r²SCAN+U gap changes by +17 meV when squeezed and by −23 meV when stretched, so dE/d ln V is −1.01 eV and dE/dP is 14.0 meV per GPa.", "The least direct gap changes by +23 meV when squeezed and by −36 meV when stretched. Those make no single slope. The squeezed side alone gives a dE/d ln V of −1.13 eV and the stretched side −1.78, and neither counts as a result.", "The integral of the spin density's size, which is 0.35 μB per atom, changes by −0.15% when squeezed and by +0.11% when stretched, so d ln m/d ln V is 0.06.", "In this method a strain lowers the structure's energy, so it is mechanically unstable, and these results are for it with its symmetry kept.", "The remaining notes are on the crystal's structure and ground state.", "The crystal has moments on Ag, which has no U, and in our tests on such compounds the gap in r²SCAN+U was typically a third of HSE06's."]}, "run_times": {"this_property": ["r²SCAN+U relaxation in a fixed cell, 7 runs (24 atoms, 144 k-points, spin-polarised): from 29 s (3 steps) to 52 s (5 steps) on 16 vCPUs (AMD EPYC), summing to 4.4 min.", "r²SCAN+U single point with band energies, 3 runs (24 atoms, 144 k-points, bands at 58 k-points, spin-polarised): 23 to 27 s each on 16 vCPUs (AMD EPYC), summing to 75 s.", "Together these used 90 vCPU-minutes."]}}